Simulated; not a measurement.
{"formula": "CoPdPt2O6", "space_group": "Cmmm", "property": "magnetic ground state among collinear orders", "method": {"name": "r²SCAN+U (U = 2.3 eV on Co)", "program": "dft", "known_error": "On oxides and halides with a U in our tests, it told rightly whether a magnet has a net moment or is an antiferromagnet in 158 of 184, missed measured ordered moments by 0.3 μB on average, and gave an order to 10 of 11 that really have none. Its competing phases and elements may have used one too. Put on one zero, their energies agreed within 0.13 meV per atom in nine of ten, but about one magnetic run in fifty ended in another state."}, "notes": ["The moments are spins alone, and a site's is that within a sphere whose radius is about 0.4 of its atom's shortest bond.", "The values with spin–orbit coupling rest on a further run, with no atom moved and the spins started along c. All the others leave it out.", "In our tests on oxides, the gap in r²SCAN with a U missed measured ones by 0.5 eV on average, and was about as often too wide as too narrow."], "caution": "Some of these results are doubtful; see the notes after them.", "values": {"magnetic_order": "antiferromagnetic", "kind_of_order_is_decided_in_this_method": true, "net_moment_μB_per_formula_unit": 0.0, "site_moments_μB": {"Co": [2.66, -2.66]}, "with_spin_orbit": {"sizes_of_spin_moments_μB": {"Co": 2.66}}, "without_it_on_the_same_k_points": {"sizes_of_spin_moments_μB": {"Co": 2.66}}, "list_of_orders": [{"order": "the ground state's order (spins opposed in all of the Co–Co pairs at 3.17 Å and all at 6.09 Å)", "energy_meV_per_magnetic_atom": -3.5}, {"order": "spins opposed in half of the Co–Co pairs at 3.17 Å and all at 6.09 Å", "energy_meV_per_magnetic_atom": -2.5}, {"order": "spins opposed in all of the Co–Co pairs at 3.17 Å and half at 6.09 Å", "energy_meV_per_magnetic_atom": -2.3}, {"order": "spins opposed in all of the Co–Co pairs at 3.17 Å and none at 6.09 Å", "energy_meV_per_magnetic_atom": -1.2}, {"order": "parallel spins", "energy_meV_per_magnetic_atom": 0}]}, "structure": {"cell": {"a": 7.051, "b": 9.942, "c": 3.17}, "sites": [["Co", "2a", 0, 0, 0], ["Pd", "2b", 0.5, 0, 0], ["Pt", "4f", 0.25, 0.25, 0.5], ["O", "4j", 0, 0.1483, 0.5], ["O", "8p", 0.2131, 0.3721, 0]], "relaxed_in": "r²SCAN+U (U = 2.3 eV on Co)", "starting_structure": "a calculated one from the Open Quantum Materials Database"}, "ground_state": {"method": "r²SCAN+U", "program": "dft", "energy_above_hull_meV_per_atom": 0}, "notes_on_the_results": {"notes": ["By their coarse meshes of k-points, the list's energies can be several meV off.", "Spins are opposed in all of the Co–Co pairs at 3.17 Å.", "This is the lowest state found from nine collinear starts. The list's distances and energies, per Co, are from rougher runs with fewer k-points, on the structure relaxed from parallel spins. With the full k-points, and relaxed only where that promised a gain, this state lies 3.5 meV per Co below parallel spins. Relaxing this order promised next to no gain, so its structure is the one to which the parallel start relaxed. The list leaves out further states, from −0.9 up.", "The electrons with a U may settle in several states, and this is the lowest that a search found in this cell."]}}